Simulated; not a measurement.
{"formula": "Sr2CaSnSe4", "space_group": "P2/m", "property": "band gap", "method": {"name": "HSE06, without phonons or spin–orbit coupling, but for the values that name the coupling", "program": "dft", "known_error": "In our tests on 150 semiconductors to which it gave 1 to 4 eV, HSE06 missed the measured gap by 0.3 eV on average, and was up to about 1 eV too narrow in ionic ones."}, "notes": ["The change that spin–orbit coupling makes to the gap is from HSE06 made self-consistent with it.", "In our tests on 16 gaps under 4 eV, HSE06 with the coupling was 0.2 eV narrower than measured on average, and it can be 1 eV narrower in an ionic crystal.", "Coordinates of k are in the reciprocal axes of the conventional cell."], "structure": {"cell": {"a": 7.47, "b": 4.32, "c": 7.512, "beta": 109.41}, "sites": [["Sr", "1a", 0, 0, 0], ["Sr", "1f", 0, 0.5, 0.5], ["Ca", "1e", 0.5, 0.5, 0], ["Sn", "1g", 0.5, 0, 0.5], ["Se", "2m", 0.2611, 0, 0.7567], ["Se", "2n", 0.2586, 0.5, 0.2489]], "relaxed_in": "r²SCAN+rVV10", "starting_structure": "a calculated one from the Alexandria database"}, "values": {"band_gap_eV": 2.33, "gap_type": "indirect", "valence_top_at": "zone-boundary point k = (0, 0, 0.5)", "conduction_bottom_at": "zone-boundary point k = (0.5, 0, 0)", "least_direct_gap_eV": 2.4, "least_direct_gap_at": "zone-boundary point k = (0, 0, 0.5)", "band_gap_with_spin_orbit_eV": 2.28, "least_direct_gap_with_spin_orbit_eV": 2.35}, "ground_state": {"method": "r²SCAN+rVV10", "program": "dft", "energy_above_hull_meV_per_atom": 43, "band_gap_eV": 2.0, "band_gap_with_spin_orbit_eV": 1.98, "magnetic_order": "none"}, "run_times": {"this_property": ["HSE06 single point with band energies (8 atoms, 48 k-points, bands at 7 k-points): 30 s on 16 vCPUs (AMD EPYC).", "HSE06 single point (8 atoms, 16 k-points): 10 s on 16 vCPUs (AMD EPYC).", "HSE06+SOC single point (8 atoms, 16 k-points): 53 s on 16 vCPUs (AMD EPYC).", "Together these used 25 vCPU-minutes."]}}